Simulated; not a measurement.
{"material": "amorphous SiO₂/largely crystalline HfO₂ with an oxide layer of 75% Tl and 25% Ti", "family": "dipole layers between amorphous silica and largely crystalline hafnia", "design": {"dopant": "Tl", "codopant": "Ti", "share": 25}, "added_cations_1e14_per_cm2": {"Ti": 1.81, "Tl": 5.44}, "method": "Learned potentials made this structure. NEP89 quenched the two films, and PET-MAD relaxed them, and then, with every mass set to 25 u, melted the middle of the stack at 5000 K, held it at 3200 K for 4.5 ps, cooled it to 1400 K in 9 ps and then to 100 K, and relaxed it. r²SCAN at 500 eV (PAW, Γ point, dipole correction) then relaxed it for up to 12 steps, towards 0.12 eV/Å. Atoms tagged 0 stayed where the potentials put them, and those tagged 2 moved as one body. The undoped stacks' and crystalline oxides' values were calculated beforehand in the DFT code, with the same PAW files. A threshold shift is the vacuum step of a blank, which is the same stack with a layer of HfO₂, less this stack's.", "check_against_measurements": "This method missed its check: for six elements, differences between mean shifts were 0.32 V off, where 0.25 was allowed and predicting no change gives 0.44. That supports a large change's direction, and not its size. The other quantities are unchecked. Measured with Ti alone, in other stacks: about +0.25 V for 1 nm of its oxide (Maeng et al., Applied Physics Letters 96, 082905, 2010). No measured shift was compared for Tl.", "limits": "There is no silicon channel, gate metal or fixed charge, and the layer was put at the interface by hand. The potentials have no explicit long-range electrostatics. PET-MAD's energies favour large dipoles more than r²SCAN's do, so it probably exaggerates differences between layers. The slab's free faces can set its gap. The melt's height is fixed by an assumed volume for each oxide, which the added thickness mostly repeats.", "note": "This is one small glass. Its step scatters from glass to glass by 0.6 to 1.2 V, depending on the layer, so only the mean of many is a prediction. A state's shares are as the DFT code divides it among the atoms, and another division would give other shares.", "zero_of_the_shifts": "The blank only adds HfO₂ to HfO₂, which should shift nothing, yet its vacuum step lies 0.26 ± 0.05 V from that of the stack with no layer, for an unknown cause. So the zero of these shifts is unsure by about that much, and those from the blank were mostly more negative than the measured ones.", "threshold_shift_of_all_cells_V": {"mean": -0.962, "standard_error": 0.072, "cells": 125, "mean_from_the_stack_with_no_layer": -0.69}, "r2SCAN": {"vacuum_step_hafnia_less_silica_eV": -0.195, "slab_gap_eV": 3.04, "highest_filled_state_shares": {"O": 0.62, "Si": 0.02, "Hf": 0.03, "Tl": 0.33, "Ti": 0.0}, "lowest_empty_state_shares": {"O": 0.2, "Si": 0.01, "Hf": 0.03, "Tl": 0.01, "Ti": 0.75}, "threshold_shift_V": -1.581, "largest_force_left_eV_per_angstrom": 0.036, "dopants": {"Ti": {"effective_coordination_number": 4.48, "oxygen_bond_angstrom": 1.881, "share_of_its_oxygens_on_Si": 0.6, "share_of_its_oxygens_on_Hf": 0.5}, "Tl": {"effective_coordination_number": 2.39, "oxygen_bond_angstrom": 2.506, "share_of_its_oxygens_on_Si": 0.58, "share_of_its_oxygens_on_Hf": 0.5}}, "Si_O_Si_bridges": 40, "oxygens_on_one_Si": 16, "O_O_bonds": 0}, "structure_from_the_learned_potentials": {"cell_angstrom": [10.5, 10.5, 30.0], "elements": "O O Si O Si Si Si O O O O Si O O O O O O O Si O Si O Si O Si Si O O Si O Si O O O O O Si O O Si O Si Si O O Si O O O O Si Si O O O Si O Si O O O O O O O O Si O Si Si O O O O O Hf O O Hf Hf Hf O O Hf O O O O O Hf O O Hf Hf Hf Hf O O O O O Hf O Hf O O O Hf O O O O O O O Hf Hf Hf Hf Hf O Hf Hf O O O O O O Hf O O Hf O O O Hf O O Hf O O O O O O Tl O Tl Tl Tl Ti O Tl O Tl O Ti", "tags": "101011100100100101101010100100100100001110111010000001001110011101100010112121111111211222211212121111211221211222221111112121111111211112211111111111111111111", "positions_angstrom": [[3.336, 1.215, 10.236], [4.858, 1.587, 7.937], [5.08, 6.954, 9.79], [4.294, 5.002, 7.015], [8.304, 0.584, 11.503], [3.012, 0.041, 11.299], [4.725, 8.395, 13.972], [9.667, 4.363, 6.42], [8.791, 8.791, 8.563], [1.07, 1.995, 17.027], [9.619, 6.216, 8.083], [8.195, 3.984, 7.04], [4.584, 6.119, 11.067], [8.882, 0.385, 5.468], [7.023, 5.058, 6.684], [2.16, 6.834, 11.076], [2.601, 3.229, 6.204], [6.817, 10.433, 11.242], [8.828, 10.235, 12.801], [2.325, 1.642, 6.304], [1.75, 9.536, 11.016], [7.65, 1.052, 6.314], [4.326, 9.623, 11.337], [9.894, 7.629, 8.819], [3.126, 1.413, 15.351], [5.708, 5.776, 7.272], [1.197, 8.036, 6.544], [10.179, 8.785, 14.982], [0.794, 8.129, 8.141], [0.125, 5.529, 6.989], [6.102, 8.104, 10.303], [8.999, 10.402, 8.569], [2.305, 1.253, 7.908], [2.825, 0.926, 12.655], [0.942, 1.291, 5.562], [7.701, 0.554, 7.866], [5.988, 5.991, 8.86], [3.509, 1.893, 8.814], [6.047, 8.41, 12.955], [3.631, 7.53, 13.124], [3.313, 6.267, 12.107], [0.524, 9.231, 5.691], [5.867, 9.166, 11.498], [9.985, 1.741, 16.652], [1.812, 7.491, 15.52], [8.339, 3.732, 8.637], [1.133, 8.433, 14.404], [3.242, 3.494, 8.824], [4.696, 9.592, 7.38], [5.389, 7.23, 6.61], [7.774, 2.646, 6.261], [4.857, 0.524, 6.679], [4.173, 8.086, 7.288], [9.296, 3.189, 16.513], [3.883, 7.493, 8.782], [3.593, 0.827, 5.696], [1.114, 8.033, 11.313], [4.359, 10.258, 17.268], [8.028, 7.429, 16.426], [1.544, 5.079, 7.649], [6.196, 0.616, 5.781], [9.306, 6.439, 16.07], [2.998, 4.932, 12.873], [10.28, 7.672, 10.421], [0.556, 6.672, 5.923], [9.19, 0.353, 10.114], [0.768, 7.926, 12.9], [10.387, 0.167, 6.048], [2.803, 8.039, 6.427], [2.924, 4.26, 7.419], [3.114, 0.359, 14.155], [10.269, 0.291, 7.659], [2.603, 2.718, 21.857], [8.352, 1.063, 21.699], [5.991, 4.563, 22.708], [5.242, 4.718, 18.954], [1.716, 6.309, 23.685], [4.868, 6.32, 21.242], [7.717, 8.7, 15.444], [1.604, 6.332, 19.704], [5.568, 10.011, 18.981], [1.563, 3.006, 18.928], [4.618, 7.859, 15.477], [8.461, 8.123, 21.735], [9.401, 1.06, 23.463], [4.988, 2.91, 21.139], [4.556, 1.061, 19.659], [5.989, 1.062, 22.715], [8.187, 2.81, 23.809], [3.045, 8.061, 23.646], [6.879, 6.315, 22.09], [9.95, 9.909, 20.009], [3.478, 2.594, 17.893], [1.716, 9.806, 23.688], [3.898, 8.024, 21.779], [6.879, 2.812, 22.09], [7.693, 4.319, 16.263], [8.185, 6.305, 23.805], [7.362, 6.602, 20.151], [2.504, 6.545, 17.776], [6.237, 3.195, 16.876], [0.544, 4.83, 18.345], [9.403, 4.561, 23.45], [1.93, 1.081, 19.363], [5.541, 2.733, 18.736], [3.041, 1.058, 23.636], [10.464, 2.803, 22.746], [7.472, 4.409, 14.299], [6.879, 9.812, 22.093], [8.392, 4.53, 21.683], [2.382, 6.33, 21.766], [8.184, 9.806, 23.816], [10.463, 6.308, 22.749], [10.463, 9.806, 22.758], [5.988, 8.062, 22.717], [0.676, 4.556, 24.522], [3.865, 4.538, 21.729], [3.946, 1.115, 21.745], [0.781, 5.986, 16.634], [9.105, 4.438, 19.737], [6.269, 6.28, 18.529], [2.748, 8.101, 19.984], [9.401, 8.061, 23.458], [9.069, 8.017, 19.75], [3.043, 4.562, 23.634], [10.055, 6.162, 20.244], [2.026, 9.683, 17.589], [6.779, 6.335, 16.459], [9.395, 0.774, 17.78], [9.599, 0.958, 15.245], [3.445, 8.236, 17.079], [4.98, 9.659, 21.088], [0.676, 1.061, 24.532], [8.543, 1.004, 19.54], [7.4, 2.844, 19.997], [1.931, 9.81, 14.411], [8.058, 7.929, 17.976], [1.715, 2.808, 23.683], [0.675, 8.055, 24.53], [7.367, 9.698, 20.049], [1.416, 9.664, 19.596], [2.456, 9.943, 21.72], [4.482, 10.008, 14.071], [10.111, 2.69, 19.642], [1.4, 4.674, 15.478], [2.549, 4.481, 19.985], [7.982, 4.99, 18.242], [0.945, 3.689, 13.407], [5.068, 7.976, 18.371], [6.406, 2.46, 13.581], [8.281, 6.191, 13.069], [6.484, 3.252, 10.058], [8.9, 9.921, 14.617], [8.233, 2.164, 11.693], [3.897, 4.566, 15.318], [6.777, 0.986, 18.388], [10.194, 3.114, 10.06], [0.427, 7.91, 18.846], [2.892, 0.98, 17.196]]}, "structure_after_r2SCAN": {"cell_angstrom": [10.5, 10.5, 30.0], "elements": "O O Si O Si Si Si O O O O Si O O O O O O O Si O Si O Si O Si Si O O Si O Si O O O O O Si O O Si O Si Si O O Si O O O O Si Si O O O Si O Si O O O O O O O O Si O Si Si O O O O O Hf O O Hf Hf Hf O O Hf O O O O O Hf O O Hf Hf Hf Hf O O O O O Hf O Hf O O O Hf O O O O O O O Hf Hf Hf Hf Hf O Hf Hf O O O O O O Hf O O Hf O O O Hf O O Hf O O O O O O Tl O Tl Tl Tl Ti O Tl O Tl O Ti", "tags": "101011100100100101101010100100100100001110111010000001001110011101100010112121111111211222211212121111211221211222221111112121111111211112211111111111111111111", "positions_angstrom": [[3.322, 1.226, 10.228], [4.858, 1.587, 7.937], [5.068, 6.951, 9.799], [4.294, 5.002, 7.015], [8.214, 0.634, 11.458], [2.943, 0.061, 11.28], [4.597, 8.506, 13.976], [9.667, 4.363, 6.42], [8.791, 8.791, 8.563], [0.819, 2.17, 16.95], [9.619, 6.216, 8.083], [8.195, 3.984, 7.04], [4.538, 6.128, 11.068], [8.882, 0.385, 5.468], [7.023, 5.058, 6.684], [2.105, 6.863, 11.09], [2.601, 3.229, 6.204], [6.731, 10.476, 11.192], [8.744, 10.29, 12.745], [2.325, 1.642, 6.304], [1.682, 9.562, 10.98], [7.65, 1.052, 6.314], [4.248, 9.632, 11.312], [9.894, 7.629, 8.819], [2.916, 1.551, 15.28], [5.708, 5.776, 7.272], [1.197, 8.036, 6.544], [10.022, 8.957, 14.942], [0.794, 8.129, 8.141], [0.125, 5.529, 6.989], [6.067, 8.109, 10.332], [8.999, 10.402, 8.569], [2.305, 1.253, 7.908], [2.703, 0.979, 12.602], [0.942, 1.291, 5.562], [7.701, 0.554, 7.866], [5.988, 5.991, 8.86], [3.509, 1.893, 8.814], [5.949, 8.505, 12.978], [3.564, 7.592, 13.101], [3.268, 6.306, 12.112], [0.524, 9.231, 5.691], [5.792, 9.206, 11.494], [9.748, 1.925, 16.541], [1.602, 7.596, 15.486], [8.339, 3.732, 8.637], [0.963, 8.553, 14.373], [3.242, 3.494, 8.824], [4.696, 9.592, 7.38], [5.389, 7.23, 6.61], [7.774, 2.646, 6.261], [4.857, 0.524, 6.679], [4.173, 8.086, 7.288], [9.052, 3.37, 16.383], [3.883, 7.493, 8.782], [3.593, 0.827, 5.696], [1.061, 8.065, 11.312], [4.082, 10.42, 17.195], [7.802, 7.584, 16.321], [1.544, 5.079, 7.649], [6.196, 0.616, 5.781], [9.072, 6.599, 15.943], [2.956, 4.975, 12.887], [10.244, 7.67, 10.415], [0.556, 6.672, 5.923], [9.155, 0.37, 10.108], [0.649, 7.998, 12.881], [10.387, 0.167, 6.048], [2.803, 8.039, 6.427], [2.924, 4.26, 7.419], [2.981, 0.459, 14.123], [10.269, 0.291, 7.659], [2.312, 2.909, 21.751], [8.066, 1.257, 21.589], [5.709, 4.756, 22.602], [4.995, 4.904, 18.818], [1.434, 6.502, 23.579], [4.594, 6.508, 21.14], [7.524, 8.869, 15.352], [1.328, 6.52, 19.628], [5.298, 10.193, 18.895], [1.302, 3.191, 18.855], [4.395, 8.022, 15.487], [8.178, 8.308, 21.633], [9.119, 1.254, 23.357], [4.703, 3.1, 21.036], [4.282, 1.253, 19.546], [5.707, 1.256, 22.61], [7.905, 3.004, 23.704], [2.764, 8.254, 23.54], [6.597, 6.508, 21.984], [9.667, 10.119, 19.902], [3.207, 2.796, 17.805], [1.434, 10.0, 23.583], [3.63, 8.214, 21.682], [6.598, 3.005, 21.984], [7.435, 4.476, 16.157], [7.903, 6.498, 23.699], [7.09, 6.783, 20.042], [2.222, 6.68, 17.716], [5.986, 3.342, 16.745], [0.26, 4.987, 18.266], [9.121, 4.754, 23.344], [1.679, 1.264, 19.274], [5.276, 2.911, 18.629], [2.76, 1.252, 23.53], [10.183, 2.996, 22.641], [7.209, 4.564, 14.189], [6.598, 10.006, 21.987], [8.11, 4.721, 21.577], [2.112, 6.535, 21.666], [7.903, 10.0, 23.71], [10.182, 6.502, 22.643], [10.181, 10.0, 22.652], [5.707, 8.256, 22.611], [0.394, 4.749, 24.417], [3.59, 4.732, 21.638], [3.663, 1.31, 21.648], [0.522, 6.101, 16.548], [8.83, 4.618, 19.631], [6.022, 6.468, 18.412], [2.505, 8.29, 19.852], [9.12, 8.254, 23.353], [8.793, 8.206, 19.656], [2.762, 4.756, 23.529], [9.772, 6.344, 20.141], [1.751, 9.864, 17.519], [6.543, 6.506, 16.33], [9.104, 0.968, 17.648], [9.431, 1.144, 15.119], [3.165, 8.39, 17.059], [4.697, 9.863, 20.997], [0.394, 1.254, 24.426], [8.278, 1.194, 19.428], [7.115, 3.042, 19.888], [1.827, 9.883, 14.377], [7.822, 8.08, 17.866], [1.433, 3.001, 23.577], [0.393, 8.248, 24.424], [7.092, 9.868, 19.946], [1.14, 9.857, 19.53], [2.167, 10.127, 21.612], [4.364, 10.127, 14.031], [9.827, 2.861, 19.542], [1.144, 4.791, 15.4], [2.279, 4.673, 19.898], [7.729, 5.165, 18.118], [0.897, 3.729, 13.343], [4.82, 8.148, 18.3], [6.117, 2.634, 13.506], [8.075, 6.314, 12.954], [6.454, 3.288, 10.053], [8.732, 10.074, 14.565], [8.142, 2.215, 11.621], [3.686, 4.759, 15.44], [6.501, 1.159, 18.283], [10.191, 3.068, 10.07], [0.164, 8.113, 18.792], [2.633, 1.144, 17.151]]}, "run_times": ["melt and quench of 2 cells with the learned potential PET-MAD, 64 runs (159 atoms): 1,997 to 5,311 s each on 4 vCPUs (AMD EPYC, Intel Xeon).", "r²SCAN relaxation, 125 runs (159 atoms): 112 to 1,273 s each on 16 vCPUs (AMD EPYC, Intel Xeon).", "HSE06 single point, 4 runs (159 atoms): 459 to 720 s each on 16 vCPUs (AMD EPYC)."]}